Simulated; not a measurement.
{"formula": "Na2ZnAlF7", "space_group": "Imma", "property": "band gap under pressure", "method": {"name": "r²SCAN, from cells of slightly less and more volume with the shape and atoms relaxed, at 0 K", "program": "dft", "known_error": "In our tests of r²SCAN on nine mostly stiff crystals without moments, the gap's dE/d ln V was on average 1.0 eV from the measured one and its dE/dP 7 meV per GPa, though a soft crystal's error per GPa can be many times that."}, "notes": ["The remaining notes are on the crystal's structure and ground state.", "The gap of a halide in r²SCAN is typically 25 to 35% too narrow, by our tests."], "structure": {"cell": {"a": 7.052, "b": 10.104, "c": 7.352}, "sites": [["Na", "4a", 0, 0, 0], ["Na", "4c", 0.25, 0.25, 0.25], ["Zn", "4d", 0.25, 0.25, 0.75], ["Al", "4b", 0, 0, 0.5], ["F", "4e", 0, 0.25, 0.8745], ["F", "8h", 0, 0.0829, 0.278], ["F", "16j", 0.1862, 0.112, 0.5638]], "relaxed_in": "r²SCAN", "starting_structure": "a measured one from the Crystallography Open Database"}, "values": {"gap_slope_with_pressure_meV_per_GPa": 35.2, "gap_slope_with_log_volume_eV": -2.47, "least_direct_gap_slope_with_log_volume_eV": -2.47, "hydrostatic_bulk_modulus_GPa": 70.2}, "ground_state": {"method": "r²SCAN", "program": "dft", "energy_above_hull_meV_per_atom": 7, "band_gap_eV": 5.64, "magnetic_order": "none"}, "notes_on_the_results": {"notes": ["With 2% less and more volume (steps of 0.02 in ln V), and the shape and atoms relaxed, the pressure changes by +1.47 and −1.34 GPa, which is a bulk modulus of 70.2 GPa. Each 1% of volume changes a by 0.37%, b by 0.26% and c by 0.37%.", "The r²SCAN gap changes by +50 meV when squeezed and by −49 meV when stretched, so dE/d ln V is −2.47 eV and dE/dP is 35.2 meV per GPa.", "The gap stays direct, so the least direct gap has nearly the same slope."]}, "run_times": {"this_property": ["r²SCAN relaxation in a fixed cell, 6 runs (22 atoms, 144 k-points): from 7 s (1 step) to 20 s (4 steps) on 16 vCPUs (AMD EPYC), summing to 79 s.", "r²SCAN single point with band energies, 3 runs (22 atoms, bands at 18 k-points): from 12 s (48 k-points) to 13 s (45 k-points) on 4 vCPUs (AMD EPYC), summing to 37 s.", "Together these used 24 vCPU-minutes."]}}